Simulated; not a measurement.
{"formula": "Au0.746Al0.254", "space_group": "Fm-3m", "property": "random alloy", "of": {"alloy": "Au1-xAlx", "x": 0.254}, "method": {"name": "r²SCAN on a special quasirandom cell of 63 atoms, at 0 K and without the entropy of mixing", "program": "The DFT code, and icet 4.0 for the arrangement", "known_error": "In our tests on six alloys of two metals, the mixing energy missed the measured or fitted one by 17 meV per atom on average, and by 48 in Cu–Au."}, "notes": ["Neither end member was found to have moments, and the cell was calculated without spin.", "The distances are means over each shared site's 12 nearest atoms in the structure that is given, and leave out any bond that the cell has formed since.", "The formation energy is relative to fcc Au and fcc Al.", "Our list of phases has no other structure of this formula, so none was compared."], "caution": "Some of these results are doubtful; see the notes after them.", "structure": {"cell": {"a": 4.111}, "sites": [[{"Au": 0.746, "Al": 0.254}, "4a", 0, 0, 0]], "relaxed_in": "r²SCAN", "starting_structure": "one between the relaxed Au and Al, both begun in the structure of Au, which is a measured one from the Crystallography Open Database"}, "values": {"mixing_energy_meV_per_atom": -196.9, "interaction_parameter_eV_per_shared_site": -1.039, "formation_energy_eV_per_atom": -0.197, "density_g_per_cm3": 14.73, "volume_Å3_per_atom": 17.33, "volume_above_vegards_law_percent": 1.5, "mean_lengths_of_the_given_structures_bonds_Å": {"Au–Au": 3.02, "Au–Al": 2.82, "Al–Al": 3.2}}, "ground_state": {"method": "r²SCAN", "program": "dft", "energy_above_hull_meV_per_atom": 63}, "notes_on_the_results": {"notes": ["The cell didn't keep the structure that is given, since its atoms lie 0.47 Å (rms) from their sites, so its values are those of a distorted form.", "Among measured and predicted phases the hull is of Au8Al3 (R-3c) and Au4Al (P2_13), and lies 260 meV per atom below the end members in this structure, from which the mixing energy is taken.", "The mixing energy takes the end members on the cell's own k-points, and would be −199.3 meV per atom with them on their usual meshes. In our tests on small cells of metals, the k-points left errors of up to 4 meV per atom in the mixing energy.", "The structure is the supercell's average, in Au's symmetry, and the atoms lie up to 0.84 Å from its sites. A learned potential took the relaxation's first steps, and DFT finished it."]}, "run_times": {"this_property": ["r²SCAN single point, 7 runs (1 atom): from 1 s (14×14×14 k-mesh, light settings) to 35 s (6,300 k-points) on 4 vCPUs, summing to 59 s.", "r²SCAN single point (63 atoms, 100 k-points): 13 min on 16 vCPUs (AMD EPYC).", "r²SCAN relaxation, 6 runs (1 atom): from 2 s (18×18×18 k-mesh, 2 steps) to 10 s (23×23×23 k-mesh, 4 steps) on 4 vCPUs, summing to 27 s.", "r²SCAN relaxation (63 atoms, 48 k-points, 4 steps): 29 min on 16 vCPUs (AMD EPYC).", "r²SCAN single point with band energies, 2 runs (1 atom, 14×14×14 k-mesh): 1 s (bands at 376 k-points) and 2 s (bands at 332 k-points) on 4 vCPUs.", "r²SCAN single point with density of states (1 atom, 20×20×20 k-mesh): 2 s on 4 vCPUs (Intel Xeon).", "r²SCAN+SOC single point with density of states (1 atom, 20×20×20 k-mesh): 10 s on 4 vCPUs (Intel Xeon).", "The learned potential PET-MAD, first guess at the structure, which DFT may not use (1 atom): 11 s on 4 vCPUs (AMD EPYC).", "The learned potential PET-MAD, relaxations of the shaken end members, with the choice of their supercell (63 atoms): 56 s on 4 vCPUs (AMD EPYC).", "icet and the learned potential PET-MAD, search for a special quasirandom structure, and its relaxation to start DFT from (63 atoms): 92 s on 4 vCPUs (Intel Xeon).", "r²SCAN relaxation, unconverged (63 atoms, 48 k-points, 6 steps): 52 min on 16 vCPUs (AMD EPYC).", "Together these used 25 vCPU-hours.", "Of these, the runs added for a random alloy's supercell used 25 vCPU-hours.", "Its runs, timed or not, include those on its pure end members."]}}